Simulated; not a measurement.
{"formula": "CuHgSI", "space_group": "Pna2_1", "property": "infrared spectrum", "method": {"name": "r²SCAN+rVV10, from the harmonic vibrations at Γ and the Born charges, with the response to a field in r²SCAN", "program": "dft", "known_error": "In our tests of r²SCAN on 200 measured infrared and Raman lines of 41 crystals, half of the frequencies were within 1.6% and nine in ten within 7%, soft ones worst, but no intensity was compared with a measurement."}, "notes": ["By symmetry, the optical modes are 12A2, seen in Raman spectra alone; and 11A1 + 11B1 + 11B2, seen in both Raman and infrared spectra.", "Only a few kinds of bond are examined in naming a mode's motion, so it may also stretch others.", "The lines are at their harmonic, transverse frequencies. Stability away from Γ wasn't calculated. Intensities are areas, averaged over directions and for a mole of the formula as it's written. A relative one has the largest as 100, and is null where symmetry forbids the line. Brackets give the direction of the field that is absorbed. Only the main shares of the kinetic energy are given.", "The values leave out spin–orbit coupling.", "The remaining notes are on the crystal's structure and ground state.", "r²SCAN binds monovalent Cu in halides too weakly against divalent Cu and the metal, by 0.3 to 0.5 eV for each Cu atom in our tests against measurement. So it makes the real CuCl, CuBr and CuI unstable, and halides with less Cu too stable.", "r²SCAN+rVV10 puts Cu's and Ag's filled d levels too high, so such a compound's gap is typically 0.6 to 1.1 eV too narrow, and can close."], "structure": {"cell": {"a": 7.086, "b": 8.372, "c": 6.96}, "sites": [["Cu", "4a", 0.0757, 0.1402, 0], ["Hg", "4a", 0.0266, 0.5386, 0.1155], ["S", "4a", 0.1187, 0.6598, 0.4136], ["I", "4a", 0.086, 0.1259, 0.3849]], "relaxed_in": "r²SCAN+rVV10", "starting_structure": "a measured one from the Crystallography Open Database"}, "values": {"infrared_active_lines": 33, "strongest_line_cm-1": 330, "its_intensity_km_per_mol": 140, "total_intensity_km_per_mol": 356, "highest_polar_longitudinal_frequency_cm-1": 352, "lines": [{"frequency_cm-1": 20, "symmetry": "A2", "relative_intensity": null, "raman_active": true, "kinetic_energy": "Hg 97%"}, {"frequency_cm-1": 27, "symmetry": "A1 (∥ c)", "relative_intensity": 6, "raman_active": true, "kinetic_energy": "Hg 77%"}, {"frequency_cm-1": 30, "symmetry": "B1 (∥ a)", "relative_intensity": 0, "raman_active": true, "kinetic_energy": "Hg 63%, I 19%"}, {"frequency_cm-1": 36, "symmetry": "A2", "relative_intensity": null, "raman_active": true, "kinetic_energy": "Hg 77%"}, {"frequency_cm-1": 36, "symmetry": "A1 (∥ c)", "relative_intensity": 0, "raman_active": true, "kinetic_energy": "Hg 89%"}, {"frequency_cm-1": 41, "symmetry": "B2 (∥ b)", "relative_intensity": 0, "raman_active": true, "kinetic_energy": "Hg 87%"}, {"frequency_cm-1": 48, "symmetry": "A2", "relative_intensity": null, "raman_active": true, "kinetic_energy": "Hg 60%, I 16%"}, {"frequency_cm-1": 51, "symmetry": "A1 (∥ c)", "relative_intensity": 1, "raman_active": true, "kinetic_energy": "Cu 37%, I 29%, Hg 20%"}, {"frequency_cm-1": 54, "symmetry": "B2 (∥ b)", "relative_intensity": 9, "raman_active": true, "kinetic_energy": "Hg 68%, I 18%"}, {"frequency_cm-1": 55, "symmetry": "A2", "relative_intensity": null, "raman_active": true, "kinetic_energy": "Hg 33%, I 31%, Cu 30%"}, {"frequency_cm-1": 58, "symmetry": "A2", "relative_intensity": null, "raman_active": true, "kinetic_energy": "I 46%, Cu 39%"}, {"frequency_cm-1": 59, "symmetry": "B1 (∥ a)", "relative_intensity": 13, "raman_active": true, "kinetic_energy": "I 50%, Hg 43%"}, {"frequency_cm-1": 62, "symmetry": "B1 (∥ a)", "relative_intensity": 0, "raman_active": true, "kinetic_energy": "Hg 42%, Cu 36%, I 17%"}, {"frequency_cm-1": 62, "symmetry": "A1 (∥ c)", "relative_intensity": 0, "raman_active": true, "kinetic_energy": "I 43%, Cu 41%"}, {"frequency_cm-1": 66, "symmetry": "B2 (∥ b)", "relative_intensity": 5, "raman_active": true, "kinetic_energy": "Cu 52%, I 25%, Hg 19%"}, {"frequency_cm-1": 67, "symmetry": "A1 (∥ c)", "relative_intensity": 0, "raman_active": true, "kinetic_energy": "I 37%, Cu 30%, Hg 29%"}, {"frequency_cm-1": 69, "symmetry": "B1 (∥ a)", "relative_intensity": 0, "raman_active": true, "kinetic_energy": "I 49%, Hg 32%, Cu 19%"}, {"frequency_cm-1": 72, "symmetry": "B2 (∥ b)", "relative_intensity": 0, "raman_active": true, "kinetic_energy": "I 37%, Cu 32%, Hg 27%"}, {"frequency_cm-1": 77, "symmetry": "A1 (∥ c)", "relative_intensity": 10, "raman_active": true, "kinetic_energy": "I 71%"}, {"frequency_cm-1": 79, "symmetry": "B1 (∥ a)", "relative_intensity": 2, "raman_active": true, "kinetic_energy": "Cu 63%, I 20%"}, {"frequency_cm-1": 79, "symmetry": "A2", "relative_intensity": null, "raman_active": true, "kinetic_energy": "I 91%"}, {"frequency_cm-1": 84, "symmetry": "B2 (∥ b)", "relative_intensity": 3, "raman_active": true, "kinetic_energy": "I 70%, Hg 20%"}, {"frequency_cm-1": 96, "symmetry": "A2", "relative_intensity": null, "raman_active": true, "kinetic_energy": "Cu 50%, I 47%"}, {"frequency_cm-1": 102, "symmetry": "B1 (∥ a)", "relative_intensity": 0, "raman_active": true, "kinetic_energy": "I 55%, Hg 32%"}, {"frequency_cm-1": 109, "symmetry": "A1 (∥ c)", "relative_intensity": 24, "raman_active": true, "kinetic_energy": "Cu 68%, I 31%"}, {"frequency_cm-1": 112, "symmetry": "B2 (∥ b)", "relative_intensity": 0, "raman_active": true, "kinetic_energy": "I 64%, Cu 35%"}, {"frequency_cm-1": 116, "symmetry": "B1 (∥ a)", "relative_intensity": 0, "raman_active": true, "kinetic_energy": "Cu 54%, I 31%"}, {"frequency_cm-1": 124, "symmetry": "B2 (∥ b)", "relative_intensity": 15, "raman_active": true, "kinetic_energy": "Cu 51%, I 47%"}, {"frequency_cm-1": 125, "symmetry": "A2", "relative_intensity": null, "raman_active": true, "kinetic_energy": "I 56%, Cu 43%"}, {"frequency_cm-1": 132, "symmetry": "A1 (∥ c)", "relative_intensity": 4, "raman_active": true, "kinetic_energy": "Cu 57%, I 40%"}, {"frequency_cm-1": 137, "symmetry": "B1 (∥ a)", "relative_intensity": 2, "raman_active": true, "kinetic_energy": "Cu 68%, I 26%"}, {"frequency_cm-1": 146, "symmetry": "A2", "relative_intensity": null, "raman_active": true, "kinetic_energy": "Cu 94%"}, {"frequency_cm-1": 157, "symmetry": "B2 (∥ b)", "relative_intensity": 0, "raman_active": true, "kinetic_energy": "Cu 83%, Hg 16%"}, {"frequency_cm-1": 275, "symmetry": "A2", "relative_intensity": null, "raman_active": true, "kinetic_energy": "S 92%", "motion": "stretches Cu–S and Hg–S"}, {"frequency_cm-1": 280, "symmetry": "B2 (∥ b)", "relative_intensity": 33, "raman_active": true, "kinetic_energy": "S 93%", "motion": "stretches Hg–S"}, {"frequency_cm-1": 283, "symmetry": "A1 (∥ c)", "relative_intensity": 0, "raman_active": true, "kinetic_energy": "S 84%, Cu 16%", "motion": "stretches Cu–S"}, {"frequency_cm-1": 287, "symmetry": "B1 (∥ a)", "relative_intensity": 8, "raman_active": true, "kinetic_energy": "S 92%", "motion": "stretches Hg–S"}, {"frequency_cm-1": 291, "symmetry": "A1 (∥ c)", "relative_intensity": 0, "raman_active": true, "kinetic_energy": "S 90%", "motion": "stretches Cu–S"}, {"frequency_cm-1": 297, "symmetry": "B1 (∥ a)", "relative_intensity": 0, "raman_active": true, "kinetic_energy": "S 80%, Cu 19%", "motion": "stretches Cu–S"}, {"frequency_cm-1": 308, "symmetry": "B2 (∥ b)", "relative_intensity": 0, "raman_active": true, "kinetic_energy": "S 94%", "motion": "stretches Cu–S"}, {"frequency_cm-1": 311, "symmetry": "A2", "relative_intensity": null, "raman_active": true, "kinetic_energy": "S 95%", "motion": "stretches Cu–S"}, {"frequency_cm-1": 330, "symmetry": "A1 (∥ c)", "relative_intensity": 100, "raman_active": true, "kinetic_energy": "S 83%, Hg 16%", "motion": "stretches Hg–S"}, {"frequency_cm-1": 330, "symmetry": "A2", "relative_intensity": null, "raman_active": true, "kinetic_energy": "S 84%, Hg 16%", "motion": "stretches Hg–S"}, {"frequency_cm-1": 344, "symmetry": "B1 (∥ a)", "relative_intensity": 3, "raman_active": true, "kinetic_energy": "S 88%", "motion": "stretches Hg–S"}, {"frequency_cm-1": 351, "symmetry": "B2 (∥ b)", "relative_intensity": 8, "raman_active": true, "kinetic_energy": "S 88%", "motion": "stretches Hg–S"}]}, "ground_state": {"method": "r²SCAN+rVV10", "program": "dft", "energy_above_hull_meV_per_atom": 19, "magnetic_order": "none"}, "notes_on_the_results": {"notes": ["The Born charges, as means over directions and each element's atoms, are 0.84 for Cu, 1.96 for Hg, −1.21 for S and −1.59 for I. A line's dipole needn't follow from the mean Born charges, since their principal values run from 0.29 to 1.28 for Cu, from 1.12 to 2.63 for Hg, from −2.19 to −0.25 for S and from −1.85 to −1.26 for I."]}, "run_times": {"this_property": ["r²SCAN+rVV10 finite-difference Γ-point phonons with their ground state (16 atoms, 72 k-points): 2.5 min on 16 vCPUs (AMD EPYC).", "r²SCAN DFPT permittivity and Born charges with their ground state (16 atoms, 72 k-points, further k-points of its own for the field's response): 4.4 min on 16 vCPUs (Intel Xeon).", "Together these used 1.8 vCPU-hours."]}}